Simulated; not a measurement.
{"formula": "CuPd2F11", "space_group": "Ibam", "property": "magnetic moments under pressure", "method": {"name": "r²SCAN+rVV10, from cells of slightly less and more volume with the shape and atoms relaxed, at 0 K", "program": "dft", "known_error": "In our tests of r²SCAN on three strongly magnetic metals, the net moment's fall with pressure was within 12% of the measured one in two of them, but three times too small in YFe₂, and in 29 crystals whose d ln m/d ln V was 1 or more, another meta-GGA found no magnetic order in half, and typically differed by a factor of two in the rest."}, "notes": ["Its molecules, chains or layers are only weakly bound to one another, so the modulus, and any slope per GPa, is rough.", "The remaining notes are on the crystal's structure and ground state.", "Without a U, r²SCAN+rVV10 can turn an insulating oxide or halide with moments into a metal.", "r²SCAN+rVV10 can give a metal moments that are too large, or that the real one lacks, and can choose the wrong order."], "caution": "Some of these results are doubtful; see the notes after them.", "values": {"log_moment_slope_with_log_volume": -0.95, "hydrostatic_bulk_modulus_GPa": 10.8}, "structure": {"cell": {"a": 7.634, "b": 10.672, "c": 10.271}, "sites": [["Cu", "4a", 0, 0, 0.25], ["Pd", "8j", 0.2276, 0.4104, 0], ["F", "4d", 0.5, 0, 0], ["F", "8j", 0.0614, 0.8274, 0], ["F", "16k", 0.1459, 0.3102, 0.1335], ["F", "16k", 0.178, 0.0261, 0.1309]], "relaxed_in": "r²SCAN+rVV10", "starting_structure": "a calculated one from the Alexandria database"}, "ground_state": {"method": "r²SCAN+rVV10", "program": "dft", "energy_above_hull_meV_per_atom": 137, "magnetic_order": "ferrimagnetic"}, "notes_on_the_results": {"notes": ["With 2% less and more volume (steps of 0.02 in ln V), and the shape and atoms relaxed, in the same magnetic order, the pressure changes by +0.25 and −0.19 GPa, which is a bulk modulus of 10.8 GPa. Each 1% of volume changes a by −0.22%, b by 0.96% and c by 0.25%.", "The integral of the spin density's size, which is 0.10 μB per atom, changes by +1.98% when squeezed and by −1.84% when stretched, so d ln m/d ln V is −0.95.", "In this method a strain lowers the structure's energy, so it is mechanically unstable, and these results are for it with its symmetry kept.", "The remaining notes are on the crystal's structure and ground state.", "The ground state's Fermi level lies about 0.1 eV below a gap of about 1.2 eV, with 2 holes between them for every 28 atoms."]}, "run_times": {"this_property": ["r²SCAN+rVV10 relaxation in a fixed cell, 8 runs (28 atoms, 256 k-points, spin-polarised): from 35 s (2 steps) to 4.8 min (5 steps) on 16 vCPUs, summing to 17 min."]}}